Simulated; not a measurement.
{"formula": "Lu2O3", "space_group": "Ia-3", "property": "point defect", "of": {"defect": "Zr on Lu's site", "site": ["Lu", "8a", 0, 0, 0]}, "method": {"name": "r²SCAN supercell at one k-point, searched from several starting structures in PBEsol, corrected for its size, and set against HSE06's band edges, with the energies of the states that are stable or nearly so from a larger supercell of 160 atoms", "program": "VASP 6.6.1, with our DFT code for the band edges and the permittivity, and pydefect 0.10.1 for the correction", "known_error": "Twenty donors' levels were 0.15 eV from measured ones on average, but the seven deeper than 0.1 eV were 0.4 off and the worst 1.4; formation energies were 0.5 eV off for Schottky and Frenkel pairs, nearly all in halides, and a like calculation of neutral oxygen vacancies was 0.8 eV off; those tests had no larger supercell."}, "notes": ["Where Zr has a partly filled d or f shell, its levels are less sure, since r²SCAN misplaces such a shell.", "Only the nearest neighbours are listed, so longer bonds may be left out. An element's sites are numbered in the order in which the structure lists them. HSE06 often makes so wide a gap too narrow, by a few tenths of an eV or, in the widest, by over 2 eV, so levels may lie further from one edge or both than is given, and one just inside the true gap may be missed. The edges' error also passes into the formation energies of charged states, and of those with a shallow or localised carrier.", "The remaining notes are on the crystal's structure and ground state.", "The gap in r²SCAN is typically 20 to 30% too narrow, by our tests."], "caution": "The crystal's structure or ground state is in some doubt; see the notes after the results.", "structure": {"cell": {"a": 10.359}, "sites": [["Lu", "8a", 0, 0, 0], ["Lu", "24d", 0.2831, 0, 0.25], ["O", "48e", 0.0975, 0.1417, 0.6299]], "relaxed_in": "r²SCAN", "starting_structure": "a calculated one from the Materials Project"}, "values": {"host_band_gap_eV": 5.36, "stable_charges": [1, 0], "further_charges_may_be_stable": true, "transition_levels": [{"charges": "+1/0", "above_valence_band_eV": 4.38, "below_conduction_band_eV": 0.98, "kind": "electron localised at the defect"}], "formation_energy_with_fermi_level_at_valence_band_top_eV": {"+1": -4.16, "0": 0.22, "-1": 5.93}, "formation_energy_with_fermi_level_in_mid_gap_eV": -1.48, "growth_for_these_energies": {"favours_the_defect": "most", "chemical_potentials_from_elements_at_0_K_eV": {"Zr": -0.28, "Lu": -1.35}, "in_equilibrium_with": ["solid ZrO (structure by analogy)", "solid Lu₄Zr₃O₁₂ from the Materials Project"]}, "unpaired_electrons": {"+1": 0, "0": 1}, "capture_of_a_carrier": {"charge_before": 0, "captures": "hole", "zero_phonon_line_eV": 4.38, "relaxation_energy_eV": 0.97, "mean_phonon_energy_meV": 63, "huang_rhys_factor": 15.3, "classical_barrier_to_nonradiative_capture_eV": 2.99, "emission_peak_if_radiative_eV": 3.41, "emission_width_at_300_K_eV": 0.64}}, "ground_state": {"method": "r²SCAN", "program": "our DFT code", "energy_above_hull_meV_per_atom": 0, "magnetic_order": "none"}, "notes_on_the_results": {"notes": ["Charges from +1 to −1 were calculated, in a supercell of 80 atoms whose images lie 10.4 Å apart. There, at one mean-value k-point, away from Γ, VASP relaxed 24 defect structures with PBEsol, and then, with r²SCAN, the best at each charge that the defect held. A relaxation stops, often at its first step in the second functional, once it is predicted to gain under 4 meV more in the first or 8 meV in the second, and that gain is counted. One that runs out of steps may have up to 50 meV left. The size correction (after Kumagai and Oba) uses a static permittivity of 12.6. Each of two sites of Lu had its own search through the charges. The numbers here are for the site Lu1, on which the defect costs least in r²SCAN, to within 0.05 eV, at a charge of 0.", "Aligned by the mean electrostatic potential, HSE06's valence-band top lies 0.98 eV below r²SCAN's, and its conduction-band bottom 0.27 eV above r²SCAN's, whose gap is 4.10 eV with the supercell's settings. Unless it is said below, a deep level stays put while those edges move, so its depth changes by that edge's shift.", "With r²SCAN, VASP also relaxed the states that are stable or nearly so in a larger supercell, of 160 atoms whose images lie 14.6 Å apart, and corrected them likewise. That changed their energies by +0.03 eV at +1 and +0.29 eV at 0 with the electron trapped. The results include those changes, while the structures, the relaxation that follows a capture and any other state's energy are the first cell's. Counting from the valence-band top, the first cell alone gave (+1/0) at 4.11 eV. A still larger cell might move (+1/0) by up to as much again, either way.", "At the level (+1/0) the electron is localised on a single Zr (one with 6 O neighbours). Its energy is taken from the orbital that it fills, in the distorted cell with that orbital empty, since r²SCAN would spread it out, and moves with the conduction-band bottom from r²SCAN to HSE06. It isn't known whether the defect can turn negative, since no starting structure put a second electron into the first one's distortion.", "At a charge of +1, it has 6 O at 2.12 Å, where Lu had 6 O at 2.23 Å. At a charge of 0 the defect has the localised electron. 74% of its orbital is on one Zr. The Zr's 6 bonds to O, of 2.12 Å, lengthen by 0.08 Å.", "At a charge of 0 the defect can capture a hole from the valence-band top, which frees 4.38 eV. The atoms then move, by 1.9 amu^½ Å in mass-weighted distance, and give 0.97 eV to phonons, so the emission peaks at 3.41 eV. Of that relaxation, 0.35 eV is the correction for the cell's size, mostly for the ions' polarisation beyond it. The motion and its forces are only those within the cell. By the forces that set off that motion, the phonons' mean energy is 63 meV, and so the Huang–Rhys factor is 15. That makes the band 0.58 eV wide at half its height in the cold, and 0.64 eV at 300 K. The two states' parabolas cross 3.0 eV up, which is the classical barrier to capture without light. Any error in HSE06's gap passes into these energies. Stiff modes rule the phonons' mean energy, so the Huang–Rhys factor is a lower bound. In our tests in GaN, this method's emission peaks were 0.15 to 0.9 eV too low.", "The levels on the other site are only for information, and are from r²SCAN's energies in the first supercell, counted from HSE06's valence-band top. On Lu2 it costs 0.08 eV less in mid-gap, and has (+1/0) at 4.47 eV.", "Whether the perfect crystal traps an electron as deeply isn't known.", "O₂ is taken as no richer than at 1000 K and 1 bar, and all else is at 0 K. With the Fermi level less than 4.16 eV above the valence-band top its energy is below zero, so it would form until it had pushed the Fermi level back.", "The remaining notes are on the crystal's structure and ground state.", "Only estimates put some other structures of this formula higher, so one may still be lower. They rest partly on a stored DFT result in our DFT code's r²SCAN+rVV10, shifted by a fit to the scale of our DFT code's r²SCAN, and partly on a structure that a learned potential relaxed, and DFT didn't."]}, "run_times": {"this_property": ["Our DFT code, r²SCAN single point (40 atoms, 3×3×3 k-mesh): 17 s on 4 vCPUs (AMD EPYC).", "Our DFT code, HSE06 single point with band energies (40 atoms, 3×3×3 k-mesh, bands at 3 k-points): 3.6 min on 32 vCPUs (AMD EPYC).", "Our DFT code, r²SCAN single point with band energies (40 atoms, 32 k-points, bands at 4 k-points): 18 s on 4 vCPUs (AMD EPYC).", "Our DFT code, r²SCAN DFPT Γ-point phonons, permittivity and Born charges with their ground state (40 atoms, 3×3×3 k-mesh, further k-points of its own for the field's response): 3.4 min on 16 vCPUs (AMD EPYC).", "pydefect, finite-size charge corrections, 37 runs: 2 to 6 s each on 4 vCPUs, summing to 1.9 min.", "Its runs, timed or not, include those on the perfect crystal, and any on an element, but not those behind its hull of competing phases."]}}